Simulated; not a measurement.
{"formula": "YPd3O6", "space_group": "Cmmm", "property": "magnetic ground state among collinear orders", "method": {"name": "r²SCAN", "program": "dft", "known_error": "On oxides and halides that come out as metals without a U in our tests, it told rightly whether a magnet has a net moment or is an antiferromagnet in 25 of 44, and gave moments to 32 of 38 that have no magnetic order. Its competing phases and elements may have used any of our builds. Put on one zero, their energies agreed within 0.13 meV per atom in nine of ten, but about one magnetic run in fifty ended in another state."}, "notes": ["The moments are spins alone, and a site's is that within a sphere whose radius is about 0.4 of its atom's shortest bond.", "A label such as Pd2 counts that element's sites, in the structure's order.", "Without a U, r²SCAN can turn an insulating oxide or halide with moments into a metal.", "r²SCAN can give a metal moments that are too large, or that the real one lacks, and can choose the wrong order."], "caution": "Some of these results are doubtful; see the notes after them.", "values": {"magnetic_order": "antiferromagnetic", "kind_of_order_is_decided_in_this_method": true, "net_moment_μB_per_formula_unit": 0.0, "site_moments_μB": {"Pd2": [0.2, -0.2], "O2": [0.06, -0.06]}, "list_of_orders": [{"order": "the ground state's order (spins opposed in all of the Pd2–Pd2 pairs at 3.52 Å and none at 5.02 Å)", "energy_meV_per_magnetic_atom": -5.6}, {"order": "spins opposed in all of the Pd2–Pd2 pairs at 3.52 Å and all at 5.02 Å", "energy_meV_per_magnetic_atom": -2.5}, {"order": "parallel spins", "energy_meV_per_magnetic_atom": 0}, {"order": "no moments", "energy_meV_per_magnetic_atom": 0.9}]}, "structure": {"cell": {"a": 7.048, "b": 10.047, "c": 3.395}, "sites": [["Y", "2a", 0, 0, 0], ["Pd", "2b", 0.5, 0, 0], ["Pd", "4f", 0.25, 0.25, 0.5], ["O", "4j", 0, 0.1537, 0.5], ["O", "8p", 0.2092, 0.3702, 0]], "relaxed_in": "r²SCAN", "starting_structure": "a calculated one from the Alexandria database"}, "ground_state": {"method": "r²SCAN", "program": "dft", "energy_above_hull_meV_per_atom": 42}, "notes_on_the_results": {"notes": ["By their coarse meshes of k-points, the list's energies can be several meV off.", "Spins are parallel out to 3.39 Å, and opposed in all of the Pd2–Pd2 pairs at 3.52 Å and in all at 4.89 Å. The spins form alternating (100) layers, 3.5 Å apart.", "This is the lowest state found from ten collinear starts. The list's distances and energies, per magnetic atom, are from rougher runs with fewer k-points, on the structure relaxed from parallel spins. With the two compared states relaxed and with the full k-points, this state lies 4.1 meV per magnetic atom below parallel spins. The list leaves out further states, from +1.3 up. The atoms that count as magnetic here are 2/3 of the Pd."]}}